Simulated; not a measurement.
{"formula": "Ti3CSbN", "space_group": "P-3m1", "property": "electric field gradients and quadrupole couplings", "method": {"name": "r²SCAN", "program": "dft", "known_error": "In our tests on 74 crystals, 83 quadrupole couplings of various elements lay typically 10% from the measured ones, and within 25% four times in five, though small ones can be far off."}, "notes": ["The gradients are for atoms at rest. Vzz is the tensor's principal value of largest size. A coupling is the size of eQVzz/h, for the isotope's tabulated quadrupole moment Q (Stone, IAEA, INDC(NDS)-0833, 2021). A site's number counts its element's sites in the structure's order.", "Spin–orbit coupling is left out, which can move the gradients at and beside Sb. In our tests it moved some heavy elements' by next to nothing, and Bi's in Bi₂Se₃ by over half."], "structure": {"cell": {"a": 3.168, "c": 17.949}, "sites": [["Ti", "1a", 0, 0, 0], ["Ti", "1b", 0, 0, 0.5], ["Ti", "2d", "1/3", "2/3", 0.1227], ["Ti", "2d", "1/3", "2/3", 0.3714], ["C", "2d", "1/3", "2/3", 0.571], ["Sb", "2c", 0, 0, 0.2461], ["N", "2d", "1/3", "2/3", 0.9324]], "relaxed_in": "r²SCAN", "starting_structure": "a calculated one from the Open Quantum Materials Database"}, "values": {"sites": {"Ti1": {"Vzz_1e21_V_per_m2": 0.57, "asymmetry": 0.0, "isotope": "49Ti", "quadrupole_coupling_size_MHz": 3.43, "highest_NQR_line_MHz": 0.736}, "Ti2": {"Vzz_1e21_V_per_m2": -0.17, "asymmetry": 0.0, "isotope": "49Ti", "quadrupole_coupling_size_MHz": 1.03, "highest_NQR_line_MHz": 0.22}, "Ti3": {"Vzz_1e21_V_per_m2": 1.98, "asymmetry": 0.0, "isotope": "49Ti", "quadrupole_coupling_size_MHz": 11.8, "highest_NQR_line_MHz": 2.53}, "Ti4": {"Vzz_1e21_V_per_m2": 2.55, "asymmetry": 0.0, "isotope": "49Ti", "quadrupole_coupling_size_MHz": 15.3, "highest_NQR_line_MHz": 3.27}, "C": {"Vzz_1e21_V_per_m2": 0.38, "asymmetry": 0.0}, "Sb": {"Vzz_1e21_V_per_m2": -24.1, "asymmetry": 0.0, "Vzz_axis": "along c", "isotope": "121Sb", "quadrupole_coupling_size_MHz": 317, "highest_NQR_line_MHz": 95.0}, "N": {"Vzz_1e21_V_per_m2": -0.12, "asymmetry": 0.0, "isotope": "14N", "quadrupole_coupling_size_MHz": 0.06, "highest_NQR_line_MHz": 0.045}}}, "ground_state": {"method": "r²SCAN", "program": "dft", "energy_above_hull_meV_per_atom": 93, "magnetic_order": "none"}, "notes_on_the_results": {"notes": ["By Löwdin's projections, Sb's p orbital along the axis of Vzz holds 1.39 electrons, and the two across it 1.11 each on average. These counts move charge from anions to cations, so they compare only between sites with like neighbours, and to about 0.03 electron. In our tests such counts followed large changes of a gradient, but not always those of about 10%.", "At Ti1, Ti2, Ti3, Ti4, C and N, a coarser mesh of k-points may change the gradient by up to a quarter, or by 0.04 × 10²¹ V/m² where it is small."]}, "run_times": {"this_property": ["r²SCAN single point with electric field gradients (12 atoms, 1,600 k-points): 13 s on 16 vCPUs (AMD EPYC).", "r²SCAN single point with electric field gradients (12 atoms, 729 k-points): 22 s on 4 vCPUs (AMD EPYC).", "r²SCAN single point (12 atoms, 729 k-points): 26 s on 4 vCPUs (AMD EPYC).", "Together these used 6.7 vCPU-minutes."]}}